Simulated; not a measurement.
{"formula": "Sr6TiO8", "space_group": "Fm-3m", "property": "point defect", "of": {"defect": "N on O's site", "site": ["O", "24e", 0.203, 0, 0]}, "method": {"name": "r²SCAN supercell at one k-point, searched from several starting structures in PBEsol, relaxed in VASP, given its energies by single points in our DFT code, corrected for its size, and set against HSE06's band edges", "program": "VASP 6.6.1 for the supercells' structures, with our DFT code for their energies, our DFT code for the band edges and the permittivity, and pydefect 0.10.1 for the correction", "known_error": "Twenty-four acceptors' levels were 0.26 eV from measured ones on average, and mostly too deep; formation energies were 0.5 eV off for Schottky and Frenkel pairs, nearly all in halides, and a like calculation of neutral oxygen vacancies was 0.8 eV off. All those tests but the oxygen vacancies' had VASP's energies for the supercells, and not our DFT code's. The cells weren't relaxed again in our DFT code, which would usually change the energies only slightly. A capture's relaxation and emission peak are more sensitive to that."}, "notes": ["No charge more positive than +3 was calculated, though it may reach one, so a level may be missing, and the formation energy too high. Only the nearest neighbours are listed, so longer bonds may be left out. In such a compound of Ti, HSE06's gap may be too wide as well as too narrow, and the levels' depths err with it. The edges' error also passes into the formation energies of charged states, and of those with a shallow or localised carrier.", "The remaining notes are on the crystal's structure and ground state.", "In a wide-gap oxide of Ti, V, Nb, Ta, Mo or W, the gap in r²SCAN is typically 0 to 15% below the measured edge of absorption, by our tests."], "caution": "Some of these results are doubtful; see the notes after them.", "values": {"host_band_gap_eV": 4.75, "stable_charges": [3, 0, -1], "further_charges_may_be_stable": true, "transition_levels": [{"charges": "+3/0", "above_valence_band_eV": 1.7, "below_conduction_band_eV": 3.04}, {"charges": "0/-1", "above_valence_band_eV": 1.88, "below_conduction_band_eV": 2.87}], "formation_energy_with_fermi_level_at_valence_band_top_eV": {"+3": -3.0, "+2": -1.25, "+1": 0.51, "0": 2.11, "-1": 3.99}, "formation_energy_with_fermi_level_in_mid_gap_eV": 1.61, "growth_for_these_energies": {"favours_the_defect": "most", "chemical_potentials_from_elements_at_0_K_eV": {"N": -1.03, "O": -4.33}, "in_equilibrium_with": ["the phases into which the crystal would decompose, in its place", "N₂ gas at 1000 K and 1 bar", "solid SrO from the Materials Project", "solid Sr₂TiO₄ from the Materials Project", "solid TiN from the Materials Project"]}, "unpaired_electrons": {"+3": 0, "0": 1, "-1": 0}, "capture_of_a_carrier": {"charge_before": 0, "captures": "electron", "zero_phonon_line_eV": 2.87, "relaxation_energy_eV": 1.38, "mean_phonon_energy_meV": 46, "huang_rhys_factor": 30.1, "classical_barrier_to_nonradiative_capture_eV": 0.4, "emission_peak_if_radiative_eV": 1.49, "emission_width_at_300_K_eV": 0.7}}, "structure": {"cell": {"a": 10.024}, "sites": [["Sr", "24d", 0, 0.25, 0.25], ["Ti", "4a", 0, 0, 0], ["O", "8c", 0.25, 0.25, 0.25], ["O", "24e", 0.203, 0, 0]], "relaxed_in": "r²SCAN", "starting_structure": "a guess, made by putting other elements into a structure that a learned potential had relaxed, and scaling its cell"}, "ground_state": {"method": "r²SCAN", "program": "our DFT code", "energy_above_hull_meV_per_atom": 74, "magnetic_order": "none"}, "notes_on_the_results": {"notes": ["Charges from +3 to −1 were calculated, in a supercell of 60 atoms whose images lie 10.0 Å apart. There, at one mean-value k-point, away from Γ, VASP relaxed 21 defect structures with PBEsol, and then, with r²SCAN, the best at each charge that the defect held. A relaxation stops, often at its first step in the second functional, once it is predicted to gain under 4 meV more in the first or 8 meV in the second, and that gain is counted. One that runs out of steps may have up to 50 meV left. The size correction (after Kumagai and Oba) uses a static permittivity of 21. Of two sites it is on the one that is lowest at a charge of −1, by 0.73 eV in PBEsol. Its other charges were started only there, and on another site its levels may differ.", "Aligned by the mean electrostatic potential, HSE06's valence-band top lies 0.73 eV below r²SCAN's, and its conduction-band bottom 0.30 eV above r²SCAN's, whose gap is 3.71 eV with the supercell's settings. Unless it is said below, a deep level stays put while those edges move, so its depth changes by that edge's shift.", "The formation energies and levels are from single points in our DFT code with r²SCAN, at the same k-point, on the structures that VASP relaxed: the perfect cell's and the defect's at charges of +3, +2, +1, 0 and −1. The elements' energies are our DFT code's too, as the chemical potentials are. The structures, the spins, the orbitals that decide which states count and the relaxation that follows a capture are VASP's. So are r²SCAN's own gap and band edges above, and the energy by which the perfect crystal traps a carrier, which therefore compares only roughly with the energies here.", "The level (+3/0) takes more than one electron at once (negative U), and there the charge +2 lies 0.05 eV higher and +1 lies 0.10 eV higher.", "At a charge of −1, it has 1 Ti at 1.81 Å and 4 Sr at 2.57 Å, where O had 1 Ti at 2.04 Å and 4 Sr at 2.55 Å. At a charge of 0, with one unpaired electron and 71% of the atoms' spin on one N, it has 1 Ti at 2.05 Å and 4 Sr at 2.61 Å, where O had 1 Ti at 2.04 Å and 4 Sr at 2.55 Å. At a charge of +3, it has 2 O at 1.47 Å, 1 Ti at 1.97 Å and 2 Sr at 2.64 Å, where O had 1 Ti at 2.04 Å and 4 Sr at 2.55 Å (of which 2 Sr are now 3.84 Å away), and lies 1.5 Å off the site.", "These energies put the crystal 74 meV per atom above its competing phases of other formulas, so it is taken as level with them, which narrows the chemical potentials' range or fixes them.", "At a charge of 0 the defect can capture an electron from the conduction-band bottom, which frees 2.87 eV. The atoms then move, by 3.4 amu^½ Å in mass-weighted distance, and give 1.38 eV to phonons, so the emission peaks at 1.49 eV. Of that relaxation, 0.44 eV is the correction for the cell's size, mostly for the ions' polarisation beyond it. The motion and its forces are only those within the cell. By the forces that set off that motion, the phonons' mean energy is 46 meV, and so the Huang–Rhys factor is 30. That makes the band 0.59 eV wide at half its height in the cold, and 0.70 eV at 300 K. The two states' parabolas cross 0.40 eV up, which is the classical barrier to capture without light. Any error in HSE06's gap passes into these energies. Stiff modes rule the phonons' mean energy, so the Huang–Rhys factor is a lower bound. The electron is taken from its band's edge, though by this method it first traps itself in this crystal, by 0.81 eV, which would lower the zero-phonon line by as much. In our tests in GaN, this method's emission peaks were 0.15 to 0.9 eV too low.", "N₂ and O₂ are taken as no richer than at 1000 K and 1 bar, and all else is at 0 K. With the Fermi level less than 1.00 eV above the valence-band top, or less than 0.76 eV below the conduction-band bottom, its energy is below zero, so it would form until it had pushed the Fermi level back. No growth is in equilibrium with so unstable a crystal. Its own atoms' chemical potentials are on average 0.07 eV higher than those that are used, and one element's may be many times that, which would shift the formation energies, but not the levels."]}, "run_times": {"this_property": ["Our DFT code, r²SCAN single point (15 atoms, 4×4×4 k-mesh): 6 s on 4 vCPUs (AMD EPYC).", "Our DFT code, HSE06 single point with band energies (15 atoms, 3×3×3 k-mesh, bands at 1 k-point): 20 s on 16 vCPUs (AMD EPYC).", "Our DFT code, r²SCAN single point with band energies (15 atoms, 4×4×4 k-mesh, bands at 4 k-points): 7 s on 4 vCPUs (AMD EPYC).", "Our DFT code, r²SCAN DFPT Γ-point phonons, permittivity and Born charges with their ground state (15 atoms, 4×4×4 k-mesh, further k-points of its own for the field's response): 46 s on 16 vCPUs (AMD EPYC).", "pydefect, finite-size charge corrections, 25 runs: 2 to 3 s each on 4 vCPUs (AMD EPYC), summing to 61 s.", "Our DFT code, r²SCAN single point, 6 runs (60 atoms, 1 k-point): from 22 s to 2.1 min (spin-polarised) on 4 vCPUs (Intel Xeon), summing to 7.1 min.", "Its runs, timed or not, include those on the perfect crystal, and any on an element, but not those behind its hull of competing phases."]}}